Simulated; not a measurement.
{"material": "amorphous SiO₂/largely crystalline HfO₂ with an oxide layer of 50% Ba and 50% In", "family": "dipole layers between amorphous silica and largely crystalline hafnia", "design": {"dopant": "In", "codopant": "Ba", "share": 50}, "added_cations_1e14_per_cm2": {"Ba": 3.63, "In": 3.63}, "method": "Learned potentials made this structure. NEP89 quenched the two films, and PET-MAD relaxed them, and then, with every mass set to 25 u, melted the middle of the stack at 5000 K, held it at 3200 K for 4.5 ps, cooled it to 1400 K in 9 ps and then to 100 K, and relaxed it. r²SCAN at 500 eV (PAW, Γ point, dipole correction) then relaxed it for up to 12 steps, towards 0.12 eV/Å. Atoms tagged 0 stayed where the potentials put them, and those tagged 2 moved as one body. The undoped stacks' and crystalline oxides' values were calculated beforehand in the DFT code, with the same PAW files. A threshold shift is the vacuum step of a blank, which is the same stack with a layer of HfO₂, less this stack's.", "check_against_measurements": "This method missed its check: for six elements, differences between mean shifts were 0.32 V off, where 0.25 was allowed and predicting no change gives 0.44. That supports a large change's direction, and not its size. The other quantities are unchecked. No measured shift was compared for Ba. No measured shift was compared for In.", "limits": "There is no silicon channel, gate metal or fixed charge, and the layer was put at the interface by hand. The potentials have no explicit long-range electrostatics. PET-MAD's energies favour large dipoles more than r²SCAN's do, so it probably exaggerates differences between layers. The slab's free faces can set its gap. The melt's height is fixed by an assumed volume for each oxide, which the added thickness mostly repeats.", "note": "This is one small glass. Its step scatters from glass to glass by 0.6 to 1.2 V, depending on the layer, so only the mean of many is a prediction. A state's shares are as the DFT code divides it among the atoms, and another division would give other shares.", "zero_of_the_shifts": "The blank only adds HfO₂ to HfO₂, which should shift nothing, yet its vacuum step lies 0.26 ± 0.05 V from that of the stack with no layer, for an unknown cause. So the zero of these shifts is unsure by about that much, and those from the blank were mostly more negative than the measured ones.", "threshold_shift_of_all_cells_V": {"mean": -0.942, "standard_error": 0.076, "cells": 127, "mean_from_the_stack_with_no_layer": -0.672}, "r2SCAN": {"vacuum_step_hafnia_less_silica_eV": -1.592, "slab_gap_eV": 3.489, "highest_filled_state_shares": {"O": 0.94, "Si": 0.04, "Hf": 0.0, "In": 0.0, "Ba": 0.02}, "lowest_empty_state_shares": {"O": 0.56, "Si": 0.03, "Hf": 0.08, "In": 0.3, "Ba": 0.03}, "threshold_shift_V": -0.184, "largest_force_left_eV_per_angstrom": 0.306, "dopants": {"Ba": {"effective_coordination_number": 5.52, "oxygen_bond_angstrom": 2.661, "share_of_its_oxygens_on_Si": 0.61, "share_of_its_oxygens_on_Hf": 0.52}, "In": {"effective_coordination_number": 4.8, "oxygen_bond_angstrom": 2.129, "share_of_its_oxygens_on_Si": 0.53, "share_of_its_oxygens_on_Hf": 0.53}}, "Si_O_Si_bridges": 41, "oxygens_on_one_Si": 14, "O_O_bonds": 0}, "structure_from_the_learned_potentials": {"cell_angstrom": [10.5, 10.5, 30.0], "elements": "O O Si O Si Si Si O O O O Si O O O O O O O Si O Si O Si O Si Si O O Si O Si O O O O O Si O O Si O Si Si O O Si O O O O Si Si O O O Si O Si O O O O O O O O Si O Si Si O O O O O Hf O O Hf Hf Hf O O Hf O O O O O Hf O O Hf Hf Hf Hf O O O O O Hf O Hf O O O Hf O O O O O O O Hf Hf Hf Hf Hf O Hf Hf O O O O O O Hf O O Hf O O O Hf O O Hf O O O O In Ba O O O In Ba O Ba In O O O O O In Ba", "tags": "101011100100100101101010100100100100001110111010000001001110011101100010112121111111211222211212121111211221211222221111112121111111211112211111111111111111111111", "positions_angstrom": [[1.056, 4.818, 14.987], [4.858, 1.587, 7.808], [4.979, 6.848, 9.705], [4.294, 5.002, 6.886], [8.457, 1.935, 14.089], [0.093, 4.18, 13.887], [4.832, 2.569, 16.352], [9.667, 4.363, 6.291], [8.791, 8.791, 8.434], [1.327, 9.848, 10.601], [9.619, 6.216, 7.954], [8.195, 3.984, 6.911], [4.21, 5.897, 10.785], [8.882, 0.385, 5.339], [7.023, 5.058, 6.555], [0.785, 3.213, 12.809], [2.601, 3.229, 6.075], [3.507, 1.082, 10.093], [9.844, 3.751, 10.627], [2.325, 1.642, 6.175], [2.095, 7.357, 10.9], [7.65, 1.052, 6.185], [1.219, 2.019, 10.55], [9.894, 7.629, 8.69], [2.583, 0.721, 12.51], [5.708, 5.776, 7.143], [1.197, 8.036, 6.414], [8.848, 0.849, 15.2], [0.794, 8.129, 8.012], [0.125, 5.529, 6.86], [5.8, 7.974, 10.537], [8.999, 10.402, 8.44], [2.305, 1.253, 7.778], [5.072, 4.031, 15.707], [0.942, 1.291, 5.433], [7.701, 0.554, 7.737], [5.988, 5.991, 8.731], [3.509, 1.893, 8.685], [6.974, 10.226, 11.376], [1.842, 4.683, 10.974], [2.716, 5.979, 11.445], [0.524, 9.231, 5.562], [6.461, 8.692, 11.842], [2.122, 0.727, 11.012], [9.985, 5.511, 13.136], [8.339, 3.732, 8.508], [0.822, 3.433, 11.196], [3.242, 3.494, 8.695], [4.696, 9.592, 7.251], [5.389, 7.23, 6.481], [7.774, 2.646, 6.132], [4.857, 0.524, 6.55], [4.173, 8.086, 7.159], [7.531, 4.894, 10.929], [3.883, 7.493, 8.653], [3.593, 0.827, 5.566], [8.293, 3.715, 10.14], [6.289, 2.296, 17.051], [0.862, 8.381, 11.164], [1.544, 5.079, 7.52], [6.196, 0.616, 5.652], [9.366, 3.272, 14.488], [2.795, 6.142, 13.075], [10.139, 7.687, 10.29], [0.556, 6.672, 5.794], [9.131, 0.38, 9.996], [0.429, 8.382, 12.723], [10.387, 0.167, 5.919], [2.803, 8.039, 6.298], [2.924, 4.26, 7.29], [8.091, 0.892, 11.122], [10.269, 0.291, 7.53], [5.072, 2.601, 21.31], [8.438, 1.053, 21.902], [6.129, 4.443, 22.837], [2.817, 8.13, 16.058], [1.854, 6.189, 23.814], [5.101, 6.239, 21.304], [2.856, 0.999, 20.16], [8.645, 4.447, 19.281], [7.242, 4.011, 15.979], [1.014, 8.604, 16.943], [7.864, 9.697, 20.282], [8.498, 7.845, 21.841], [9.539, 0.94, 23.592], [7.407, 2.755, 20.06], [0.512, 8.015, 20.815], [6.127, 0.942, 22.844], [8.325, 2.69, 23.938], [3.183, 7.941, 23.775], [7.017, 6.195, 22.219], [2.542, 9.765, 18.192], [5.672, 0.662, 19.281], [1.854, 9.686, 23.817], [4.112, 7.969, 21.937], [7.017, 2.692, 22.219], [1.425, 2.506, 20.01], [8.323, 6.185, 23.934], [0.774, 0.058, 16.287], [9.909, 2.934, 19.782], [1.855, 4.444, 19.767], [0.009, 9.072, 18.694], [9.541, 4.441, 23.579], [1.805, 7.023, 18.179], [3.905, 8.21, 17.915], [3.179, 0.938, 23.765], [0.102, 2.683, 22.875], [9.987, 5.984, 19.399], [7.017, 9.692, 22.222], [8.508, 4.41, 21.812], [2.648, 6.111, 21.9], [8.322, 9.686, 23.945], [0.101, 6.188, 22.878], [0.101, 9.686, 22.887], [6.126, 7.942, 22.846], [0.814, 4.436, 24.652], [4.128, 4.426, 21.891], [4.042, 0.889, 21.889], [5.695, 6.021, 19.128], [8.9, 1.1, 19.933], [5.57, 2.566, 19.088], [8.906, 3.56, 17.247], [9.539, 7.941, 23.587], [6.712, 9.604, 18.375], [3.181, 4.442, 23.764], [7.503, 6.137, 20.153], [3.914, 2.593, 17.74], [2.581, 9.665, 21.957], [4.66, 4.395, 19.72], [4.01, 1.463, 15.507], [1.507, 6.421, 20.081], [5.048, 9.692, 21.482], [0.814, 0.941, 24.661], [9.113, 7.878, 19.765], [5.363, 9.245, 16.936], [3.098, 7.947, 20.07], [1.201, 2.235, 17.925], [1.853, 2.688, 23.812], [0.813, 7.935, 24.659], [5.563, 8.097, 19.249], [1.607, 9.641, 20.05], [6.891, 4.753, 18.04], [0.308, 0.68, 20.39], [2.582, 2.83, 21.902], [5.486, 8.947, 13.09], [9.847, 1.603, 16.91], [2.398, 4.744, 17.119], [8.403, 0.586, 18.09], [7.518, 2.314, 10.595], [8.683, 1.234, 12.627], [7.986, 5.77, 12.679], [4.848, 1.02, 13.028], [10.468, 7.638, 15.594], [4.757, 6.973, 14.686], [2.56, 0.947, 16.945], [7.698, 7.797, 12.425], [7.004, 2.577, 14.382], [7.316, 5.565, 14.69], [8.068, 8.141, 18.067], [4.544, 6.348, 17.504], [1.028, 6.864, 14.001], [8.488, 8.859, 14.751]]}, "structure_after_r2SCAN": {"cell_angstrom": [10.5, 10.5, 30.0], "elements": "O O Si O Si Si Si O O O O Si O O O O O O O Si O Si O Si O Si Si O O Si O Si O O O O O Si O O Si O Si Si O O Si O O O O Si Si O O O Si O Si O O O O O O O O Si O Si Si O O O O O Hf O O Hf Hf Hf O O Hf O O O O O Hf O O Hf Hf Hf Hf O O O O O Hf O Hf O O O Hf O O O O O O O Hf Hf Hf Hf Hf O Hf Hf O O O O O O Hf O O Hf O O O Hf O O Hf O O O O In Ba O O O In Ba O Ba In O O O O O In Ba", "tags": "101011100100100101101010100100100100001110111010000001001110011101100010112121111111211222211212121111211221211222221111112121111111211112211111111111111111111111", "positions_angstrom": [[0.852, 4.791, 14.91], [4.858, 1.587, 7.808], [4.965, 6.821, 9.686], [4.294, 5.002, 6.886], [8.344, 2.048, 13.888], [-0.083, 4.292, 13.718], [4.711, 2.239, 16.171], [9.667, 4.363, 6.291], [8.791, 8.791, 8.434], [1.426, 9.767, 10.453], [9.619, 6.216, 7.954], [8.195, 3.984, 6.911], [4.26, 5.801, 10.738], [8.882, 0.385, 5.339], [7.023, 5.058, 6.555], [0.66, 3.214, 12.774], [2.601, 3.229, 6.075], [3.488, 1.121, 10.115], [9.803, 3.719, 10.591], [2.325, 1.642, 6.175], [2.153, 7.192, 10.709], [7.65, 1.052, 6.185], [1.134, 1.949, 10.516], [9.894, 7.629, 8.69], [2.428, 0.658, 12.493], [5.708, 5.776, 7.143], [1.197, 8.036, 6.414], [8.975, 1.054, 14.953], [0.794, 8.129, 8.012], [0.125, 5.529, 6.86], [5.777, 7.985, 10.456], [8.999, 10.402, 8.44], [2.305, 1.253, 7.778], [4.884, 3.722, 15.552], [0.942, 1.291, 5.433], [7.701, 0.554, 7.737], [5.988, 5.991, 8.731], [3.509, 1.893, 8.685], [6.917, 10.272, 11.245], [1.869, 4.555, 10.928], [2.754, 5.852, 11.376], [0.524, 9.231, 5.562], [6.356, 8.769, 11.753], [2.074, 0.687, 10.967], [9.983, 5.653, 12.927], [8.339, 3.732, 8.508], [0.769, 3.377, 11.156], [3.242, 3.494, 8.695], [4.696, 9.592, 7.251], [5.389, 7.23, 6.481], [7.774, 2.646, 6.132], [4.857, 0.524, 6.55], [4.173, 8.086, 7.159], [7.517, 4.942, 10.919], [3.883, 7.493, 8.653], [3.593, 0.827, 5.566], [8.249, 3.762, 10.126], [6.146, 2.05, 16.929], [1.024, 8.29, 11.031], [1.544, 5.079, 7.52], [6.196, 0.616, 5.652], [9.004, 3.54, 14.136], [2.851, 6.03, 12.988], [10.17, 7.694, 10.29], [0.556, 6.672, 5.794], [9.133, 0.42, 9.974], [0.789, 8.324, 12.626], [10.387, 0.167, 5.919], [2.803, 8.039, 6.298], [2.924, 4.26, 7.29], [8.003, 0.955, 10.991], [10.269, 0.291, 7.53], [4.844, 2.29, 21.09], [8.21, 0.742, 21.662], [5.904, 4.13, 22.6], [2.474, 7.774, 15.712], [1.63, 5.876, 23.576], [4.872, 5.922, 21.075], [2.665, 0.689, 19.911], [8.452, 4.152, 18.997], [7.01, 3.912, 15.781], [0.694, 8.313, 16.745], [7.646, 9.387, 20.049], [8.263, 7.542, 21.619], [9.315, 0.627, 23.354], [7.192, 2.46, 19.802], [0.3, 7.7, 20.603], [5.903, 0.629, 22.607], [8.101, 2.377, 23.701], [2.959, 7.628, 23.538], [6.792, 5.882, 21.981], [2.275, 9.452, 17.941], [5.49, 0.287, 19.11], [1.63, 9.373, 23.58], [3.894, 7.654, 21.71], [6.793, 2.378, 21.982], [1.23, 2.197, 19.762], [8.099, 5.872, 23.697], [0.565, -0.252, 16.021], [9.714, 2.618, 19.486], [1.672, 4.134, 19.539], [-0.252, 8.775, 18.503], [9.316, 4.128, 23.342], [1.591, 6.731, 17.939], [3.642, 7.889, 17.77], [2.955, 0.625, 23.528], [-0.122, 2.37, 22.638], [9.783, 5.679, 19.189], [6.793, 9.379, 21.985], [8.295, 4.077, 21.591], [2.42, 5.8, 21.666], [8.098, 9.373, 23.707], [-0.123, 5.875, 22.641], [-0.123, 9.373, 22.65], [5.902, 7.629, 22.608], [0.59, 4.123, 24.414], [3.899, 4.12, 21.654], [3.82, 0.566, 21.666], [5.511, 5.736, 18.884], [8.673, 0.799, 19.695], [5.318, 2.178, 18.909], [8.728, 3.357, 17.037], [9.315, 7.628, 23.35], [6.496, 9.273, 18.12], [2.957, 4.129, 23.526], [7.295, 5.815, 19.958], [3.733, 2.2, 17.522], [2.356, 9.361, 21.722], [4.503, 4.082, 19.451], [3.914, 1.148, 15.278], [1.278, 6.107, 19.835], [4.823, 9.374, 21.272], [0.589, 0.628, 24.423], [8.876, 7.558, 19.573], [5.052, 8.962, 16.746], [2.868, 7.649, 19.842], [1.08, 1.922, 17.678], [1.629, 2.374, 23.574], [0.588, 7.622, 24.422], [5.305, 7.809, 19.048], [1.368, 9.346, 19.828], [6.761, 4.644, 17.742], [0.092, 0.389, 20.162], [2.356, 2.515, 21.666], [5.257, 9.103, 12.86], [9.696, 1.423, 16.8], [2.343, 4.433, 16.873], [8.22, 0.284, 17.842], [7.41, 2.365, 10.501], [8.64, 1.286, 12.468], [7.929, 5.858, 12.674], [4.759, 1.165, 12.763], [10.15, 7.548, 15.305], [4.844, 7.199, 14.541], [2.391, 0.599, 16.632], [7.564, 7.894, 12.436], [6.822, 2.409, 14.224], [7.01, 5.46, 14.522], [7.788, 7.768, 17.92], [4.32, 6.079, 17.294], [1.215, 6.811, 14.065], [9.317, 9.347, 13.806]]}, "run_times": ["melt and quench of 2 cells with the learned potential PET-MAD, 64 runs (162 atoms): 2,210 to 11,181 s each on 4 vCPUs (AMD EPYC, Intel Xeon).", "r²SCAN relaxation, 127 runs (162 atoms): 112 to 1,257 s each on 16 vCPUs (AMD EPYC, Intel Xeon).", "HSE06 single point, 4 runs (162 atoms): 539 to 985 s each on 16 vCPUs (AMD EPYC, Intel Xeon)."]}